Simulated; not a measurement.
{"material": "amorphous Si₀.₇Sn₀.₃O₂ on GaN", "family": "amorphous insulators on GaN and silicon carbide", "design": {"channel": "GaN", "host": "Si", "guest": "Sn", "share": 0.3, "nitrogen": 0}, "what": "one cell of amorphous Si₀.₇Sn₀.₃O₂", "formula": "Sn11O74Si26", "method": "Quenched from the melt with the learned potential PET-MAD, which also gave the vibrations, and relaxed with its cell in r²SCAN (our DFT code). The gap with vibrations is from one snapshot, so its difference from the gap at rest is noisy. A gap is at Γ. It passes over one filled level for every 20 anions, and up to as many empty ones that are spread over fewer than ten atoms. The optical permittivity is from r²SCAN in VASP.", "check_against_measurements": {"summary": "Barriers for holes were compared with 18 photoemission values from three groups, mostly of simple oxides on GaN. A change of insulator within one group's values was 0.63 eV off, against 1.03 eV for predicting no change, but among the metal oxides alone it was hardly better than predicting no change. Barriers for electrons failed the same check (1.6 eV off, no better than no change), and oxynitrides, the interface's own dipole and the other properties are unchecked.", "properties": {"barrier for holes": {"bar": "missed, with an error in a change of 0.63 eV, where 0.5 was allowed and predicting no change gives 1.03", "least_change_taken_as_resolved": "0.65 eV"}}, "failed": {"barrier for electrons": "an error in a change of 1.63 eV, against a bar of 0.50 and 1.60 for predicting no change"}}, "known_limit": "Against 12 measured cases on GaN and SiC, ten of this method's conduction edges were within about 0.8 eV, as often high as low. MgO's was about 3 eV too low, and that of an oxide of Al and Ti 1.5 eV too high. So a change in the barrier for electrons between insulators was no better than predicting none.", "caveats": ["By our own rule, a cell is partly crystallised if its cations' strongest Bragg peak is over half a perfect crystal's. Glassy ones have 0.15 to 0.4 of it, and some lie between.", "The hybrid's gaps of these glasses can miss those of real films by about 2 eV either way. Silica's is 9.9 eV against a measured 8.9 (Afanas'ev and Stesmans, 2000), and MgO's barriers on GaN are 2.3 eV for holes and 0.1 for electrons, against a measured 1.2 and 2.8 (Supardan and colleagues, 2019)."], "quench_ps": 13.8, "partly_crystallised": false, "density_g_cm3": 3.107, "optical_permittivity_zz": 2.471, "gap_ev": {"r2scan": 3.308, "hse06": 4.457, "dielectric_dependent_pbe0": 6.802, "dielectric_dependent_pbe0_with_vibrations": 6.401}, "cations": {"Si": {"anions_around": 4.077, "median_bond_angstrom": 1.622}, "Sn": {"anions_around": 4.727, "median_bond_angstrom": 1.969}}, "largest_force_left_ev_angstrom": 0.019, "structure_from_learned_potential": {"lattice_angstrom": [[12.056, 0.0, 0.0], [0.0, 12.056, 0.0], [0.0, 0.0, 12.056]], "sites_fractional": [["Sn", 0.7435, 0.1754, 0.8594], ["O", 0.4879, 0.9841, 0.7936], ["O", 0.3529, 0.6664, 0.1752], ["Si", 0.9929, 0.66, 0.1996], ["Si", 0.1734, 0.4626, 0.7041], ["Sn", 0.3986, 0.7084, 0.5722], ["O", 0.6913, 0.1735, 0.2379], ["Si", 0.2469, 0.8286, 0.9558], ["Si", 0.4394, 0.4181, 0.3063], ["O", 0.7648, 0.0173, 0.486], ["Si", 0.6393, 0.2707, 0.3147], ["O", 0.2838, 0.0578, 0.2122], ["O", 0.5679, 0.7165, 0.1597], ["Si", 0.1592, 0.0778, 0.2523], ["Si", 0.346, 0.0804, 0.564], ["Si", 0.5882, 0.4934, 0.6101], ["O", 0.8823, 0.0905, 0.3117], ["O", 0.289, 0.8869, 0.0699], ["Si", 0.2987, 0.5785, 0.8873], ["O", 0.6252, 0.456, 0.9315], ["O", 0.7305, 0.8105, 0.0395], ["O", 0.8836, 0.5989, 0.2494], ["O", 0.3242, 0.419, 0.2336], ["Si", 0.9146, 0.5738, 0.9138], ["O", 0.671, 0.4546, 0.509], ["O", 0.1023, 0.3181, 0.0103], ["Si", 0.9722, 0.5391, 0.5423], ["O", 0.3237, 0.9852, 0.6538], ["O", 0.8064, 0.2475, 0.4963], ["O", 0.2407, 0.6703, 0.5776], ["O", 0.7234, 0.0119, 0.9372], ["O", 0.936, 0.9005, 0.4107], ["O", 0.9692, 0.0843, 0.5196], ["O", 0.9134, 0.9069, 0.9824], ["Sn", 0.5393, 0.0273, 0.942], ["Sn", 0.1032, 0.1831, 0.4989], ["O", 0.8221, 0.5344, 0.004], ["O", 0.2341, 0.5667, 0.7695], ["O", 0.7264, 0.4009, 0.1276], ["O", 0.1423, 0.8124, 0.4502], ["Si", 0.8834, 0.023, 0.43], ["O", 0.4194, 0.7932, 0.707], ["O", 0.0391, 0.628, 0.4705], ["O", 0.1446, 0.1777, 0.3441], ["Sn", 0.2425, 0.5594, 0.2248], ["Si", 0.8042, 0.5126, 0.6937], ["O", 0.4895, 0.53, 0.0789], ["O", 0.5893, 0.1789, 0.905], ["O", 0.9772, 0.3596, 0.2318], ["O", 0.1119, 0.824, 0.9553], ["Si", 0.8045, 0.1088, 0.2022], ["O", 0.9025, 0.453, 0.457], ["O", 0.1323, 0.3856, 0.8077], ["Si", 0.3635, 0.9819, 0.1338], ["O", 0.7794, 0.9889, 0.1477], ["O", 0.8946, 0.1648, 0.7957], ["Sn", 0.3943, 0.3227, 0.5779], ["O", 0.4218, 0.0661, 0.0483], ["O", 0.0296, 0.2773, 0.6034], ["O", 0.5899, 0.6718, 0.9473], ["O", 0.0887, 0.1133, 0.1448], ["O", 0.8698, 0.5954, 0.6101], ["O", 0.232, 0.6132, 0.3754], ["Si", 0.984, 0.7922, 0.9752], ["O", 0.544, 0.9778, 0.5066], ["O", 0.29, 0.9, 0.8507], ["O", 0.428, 0.5441, 0.8701], ["O", 0.0344, 0.7589, 0.2776], ["O", 0.2398, 0.4889, 0.9723], ["Si", 0.7396, 0.4238, 0.9945], ["Si", 0.7885, 0.9305, 0.0262], ["Si", 0.7862, 0.3823, 0.4912], ["Sn", 0.8801, 0.214, 0.6415], ["O", 0.4506, 0.9284, 0.2247], ["O", 0.065, 0.4964, 0.6308], ["Si", 0.3825, 0.9136, 0.7536], ["Sn", 0.0098, 0.2489, 0.1196], ["O", 0.0301, 0.5192, 0.9505], ["Si", 0.5334, 0.5502, 0.9538], ["O", 0.7432, 0.3639, 0.345], ["Si", 0.1644, 0.6797, 0.4678], ["O", 0.674, 0.5415, 0.7045], ["O", 0.2515, 0.1801, 0.5705], ["O", 0.5026, 0.587, 0.5715], ["Si", 0.0538, 0.8598, 0.3611], ["O", 0.9631, 0.7213, 0.086], ["O", 0.4059, 0.3866, 0.4312], ["Si", 0.4784, 0.6179, 0.1806], ["O", 0.7911, 0.3195, 0.9298], ["O", 0.332, 0.0332, 0.4397], ["O", 0.5946, 0.219, 0.4291], ["O", 0.4521, 0.1647, 0.5922], ["O", 0.5339, 0.3324, 0.2602], ["O", 0.29, 0.7015, 0.9398], ["O", 0.2624, 0.4006, 0.627], ["Sn", 0.637, 0.1076, 0.5405], ["O", 0.4932, 0.5438, 0.2936], ["O", 0.7133, 0.1555, 0.6794], ["O", 0.0906, 0.57, 0.1763], ["Si", 0.1243, 0.4255, 0.9359], ["Sn", 0.8406, 0.445, 0.2345], ["Si", 0.6022, 0.7703, 0.0386], ["O", 0.8635, 0.1812, 0.1057], ["O", 0.528, 0.8746, 0.0051], ["O", 0.8711, 0.5108, 0.8058], ["O", 0.8178, 0.3869, 0.6399], ["O", 0.5215, 0.3863, 0.6558], ["O", 0.9333, 0.7044, 0.8844], ["O", 0.4211, 0.778, 0.4287], ["O", 0.1108, 0.9643, 0.3027], ["Sn", 0.4467, 0.9299, 0.3852]]}, "structure_after_r2scan": {"lattice_angstrom": [[11.695, -0.166, -0.026], [-0.166, 11.987, -0.121], [-0.026, -0.121, 12.28]], "sites_fractional": [["Sn", 0.7549, 0.1757, 0.8642], ["O", 0.5083, 0.981, 0.8001], ["O", 0.3552, 0.6651, 0.1826], ["Si", 0.9903, 0.6598, 0.1953], ["Si", 0.1642, 0.465, 0.6933], ["Sn", 0.3919, 0.7125, 0.5747], ["O", 0.6895, 0.1745, 0.2219], ["Si", 0.2603, 0.8225, 0.9563], ["Si", 0.4352, 0.4118, 0.3058], ["O", 0.7485, 0.0124, 0.4844], ["Si", 0.6296, 0.2602, 0.3056], ["O", 0.2952, 0.0416, 0.2265], ["O", 0.5775, 0.7088, 0.1563], ["Si", 0.1694, 0.084, 0.2557], ["Si", 0.3738, 0.0672, 0.5648], ["Si", 0.573, 0.4953, 0.6116], ["O", 0.8727, 0.0957, 0.319], ["O", 0.2999, 0.8783, 0.073], ["Si", 0.3045, 0.5728, 0.8769], ["O", 0.6282, 0.4447, 0.9382], ["O", 0.7429, 0.8065, 0.0358], ["O", 0.8772, 0.5998, 0.2463], ["O", 0.3103, 0.4165, 0.2439], ["Si", 0.9121, 0.5801, 0.9103], ["O", 0.6546, 0.4484, 0.5123], ["O", 0.0825, 0.3226, 0.9931], ["Si", 0.9611, 0.5496, 0.5385], ["O", 0.3348, 0.99, 0.6657], ["O", 0.7883, 0.2451, 0.5032], ["O", 0.2254, 0.6957, 0.5809], ["O", 0.7361, 0.012, 0.9435], ["O", 0.924, 0.901, 0.4033], ["O", 0.9628, 0.0831, 0.521], ["O", 0.9297, 0.9133, 0.994], ["Sn", 0.5503, 0.023, 0.9499], ["Sn", 0.1121, 0.1743, 0.5052], ["O", 0.8258, 0.5368, 0.0041], ["O", 0.2396, 0.5651, 0.7586], ["O", 0.7332, 0.4008, 0.1329], ["O", 0.1388, 0.8289, 0.4398], ["Si", 0.8722, 0.0225, 0.4306], ["O", 0.4281, 0.7943, 0.7075], ["O", 0.0248, 0.6433, 0.4689], ["O", 0.1571, 0.1776, 0.3539], ["Sn", 0.2402, 0.5624, 0.2394], ["Si", 0.7962, 0.5177, 0.6924], ["O", 0.4816, 0.5266, 0.0729], ["O", 0.5984, 0.1774, 0.9136], ["O", 0.9814, 0.3575, 0.2396], ["O", 0.122, 0.8185, 0.9532], ["Si", 0.8057, 0.1062, 0.2035], ["O", 0.8896, 0.458, 0.4527], ["O", 0.1177, 0.3882, 0.793], ["Si", 0.3762, 0.9733, 0.1406], ["O", 0.7793, 0.9826, 0.1527], ["O", 0.9062, 0.1743, 0.7937], ["Sn", 0.3805, 0.3186, 0.5734], ["O", 0.4372, 0.0621, 0.0617], ["O", 0.0313, 0.2805, 0.5936], ["O", 0.5979, 0.6637, 0.9478], ["O", 0.1255, 0.1412, 0.1466], ["O", 0.8571, 0.6023, 0.6076], ["O", 0.2274, 0.6224, 0.3854], ["Si", 0.9898, 0.7937, 0.9773], ["O", 0.5084, 0.9957, 0.5201], ["O", 0.3054, 0.8994, 0.8579], ["O", 0.4359, 0.5359, 0.8619], ["O", 0.0332, 0.7615, 0.2723], ["O", 0.2425, 0.4802, 0.9547], ["Si", 0.7463, 0.4208, 0.0025], ["Si", 0.7987, 0.9305, 0.031], ["Si", 0.7726, 0.3812, 0.4928], ["Sn", 0.8801, 0.2198, 0.6426], ["O", 0.4654, 0.9207, 0.2305], ["O", 0.055, 0.5069, 0.6239], ["Si", 0.3949, 0.9149, 0.7582], ["Sn", 0.0192, 0.2564, 0.1199], ["O", 0.0355, 0.5323, 0.9367], ["Si", 0.5365, 0.5413, 0.9527], ["O", 0.7326, 0.3574, 0.3485], ["Si", 0.1544, 0.6974, 0.468], ["O", 0.6628, 0.5433, 0.7045], ["O", 0.2673, 0.1749, 0.574], ["O", 0.4921, 0.5892, 0.5666], ["Si", 0.0456, 0.8683, 0.3511], ["O", 0.968, 0.718, 0.0822], ["O", 0.4116, 0.3804, 0.4304], ["Si", 0.4815, 0.6115, 0.1776], ["O", 0.8059, 0.3178, 0.9418], ["O", 0.3136, 0.0202, 0.4496], ["O", 0.5841, 0.1948, 0.4095], ["O", 0.467, 0.1743, 0.5954], ["O", 0.5227, 0.322, 0.2529], ["O", 0.3019, 0.6955, 0.9346], ["O", 0.245, 0.4028, 0.6078], ["Sn", 0.6342, 0.1194, 0.5423], ["O", 0.4968, 0.5359, 0.2865], ["O", 0.7159, 0.1552, 0.6844], ["O", 0.0891, 0.5685, 0.1776], ["Si", 0.1172, 0.4272, 0.9208], ["Sn", 0.842, 0.4417, 0.2497], ["Si", 0.6108, 0.7635, 0.0382], ["O", 0.8786, 0.1673, 0.1093], ["O", 0.5353, 0.8685, 0.0092], ["O", 0.8637, 0.5172, 0.803], ["O", 0.8144, 0.3921, 0.6361], ["O", 0.4998, 0.3933, 0.6613], ["O", 0.9272, 0.7126, 0.8852], ["O", 0.4257, 0.7747, 0.4328], ["O", 0.0932, 0.9751, 0.2874], ["Sn", 0.4312, 0.926, 0.3843]]}, "run_times": ["r²SCAN and HSE06 on the channel's crystal in our DFT code (4 atoms): 11 s on 16 vCPUs (Intel Xeon).", "melt, quench and vibrations of the glass with PET-MAD, 6 runs (111 atoms): 986 to 2,793 s each on 4 vCPUs (AMD EPYC, Intel Xeon).", "r²SCAN relaxation of the glass in our DFT code, 6 runs (111 atoms): 178 to 680 s each on 16 vCPUs (AMD EPYC, Intel Xeon).", "levels of the glass in our DFT code, once with HSE06 and twice with dielectric-dependent PBE0, 6 runs (111 atoms): 250 to 629 s each on 16 vCPUs (AMD EPYC, Intel Xeon).", "melt and quench of the insulator on the channel with PET-MAD, 10 runs (297 atoms): 581 to 1,803 s each on 16 vCPUs (AMD EPYC, Intel Xeon).", "r²SCAN relaxation of the stack in our DFT code, 10 runs (387 atoms): 450 to 1,264 s each on 16 vCPUs (AMD EPYC, Intel Xeon)."]}